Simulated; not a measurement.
{"formula": "Rb2AgPa2Se6", "space_group": "C2/m", "property": "magnetic ground state among collinear orders", "method": {"name": "r²SCAN+rVV10", "program": "dft", "known_error": "On compounds of Ce, Yb and the actinides in our tests, it told rightly whether a magnet has a net moment or is an antiferromagnet in 29 of 41, and gave moments to 30 of 43 that have no magnetic order. Its competing phases and elements may have used any of our builds. Put on one zero, their energies agreed within 0.13 meV per atom in nine of ten, but about one magnetic run in fifty ended in another state."}, "notes": ["The moments are spins alone, and a site's is that within a sphere whose radius is about 0.4 of its atom's shortest bond.", "The values with spin–orbit coupling rest on a further run, with no atom moved and the spins started along c. All the others leave it out.", "Few compounds of Pa have been made, so a missing competing phase is likelier than usual.", "A partly filled 5f shell has several states in r²SCAN, and a calculation can end in one that is up to 0.1 eV per atom above the lowest, with another gap and another ranking of the magnetic orders.", "The moments on protactinium are the spins alone, without the orbital moment, which opposes the spin and is usually as large or larger. The real moments on protactinium, and their order, may be quite different, or they may vanish.", "r²SCAN puts the filled 5f levels of protactinium too high and the empty ones too low, so the real gap may be much wider than r²SCAN's.", "The ground state's two gaps alone don't show whether spin–orbit coupling has inverted the bands.", "With spin–orbit coupling a gap in r²SCAN+rVV10 is usually too narrow, unless the bands are inverted, so it needn't be nearer the real one than the gap without."], "caution": "Some of these results are doubtful; see the notes after them.", "structure": {"cell": {"a": 7.16, "b": 12.307, "c": 8.346, "beta": 104.78}, "sites": [["Rb", "4g", 0, 0.1595, 0], ["Ag", "2c", 0, 0, 0.5], ["Pa", "4h", 0, 0.3375, 0.5], ["Se", "4i", 0.2886, 0, 0.2977], ["Se", "8j", 0.2347, 0.1756, 0.6946]], "relaxed_in": "r²SCAN+rVV10", "starting_structure": "a calculated one from the Alexandria database"}, "values": {"magnetic_order": "ferromagnetic", "kind_of_order_is_decided_in_this_method": false, "net_moment_μB_per_formula_unit": 1.0, "magnetisation_T": 0.033, "site_moments_μB": {"Pa": 0.47}, "with_spin_orbit": {"sizes_of_spin_moments_μB": {"Pa": 0.41}, "net_spin_moment_μB_per_formula_unit": 0.89}, "without_it_on_the_same_k_points": {"sizes_of_spin_moments_μB": {"Pa": 0.47}, "net_spin_moment_μB_per_formula_unit": 1.0}, "list_of_orders": [{"order": "parallel spins", "energy_meV_per_magnetic_atom": 0}, {"order": "spins opposed in none of the Pa–Pa pairs at 4.00 Å, none at 4.18 Å and all at 8.35 Å", "energy_meV_per_magnetic_atom": 0.0}, {"order": "spins opposed in none of the Pa–Pa pairs at 4.00 Å, half at 4.18 Å and all at 8.35 Å", "energy_meV_per_magnetic_atom": 0.3}, {"order": "spins opposed in none of the Pa–Pa pairs at 4.00 Å, half at 4.18 Å and none at 8.35 Å", "energy_meV_per_magnetic_atom": 0.3}, {"order": "spins opposed in all of the Pa–Pa pairs at 4.00 Å, none at 4.18 Å and none at 8.35 Å", "energy_meV_per_magnetic_atom": 27}]}, "ground_state": {"method": "r²SCAN+rVV10", "program": "dft", "energy_above_hull_meV_per_atom": 66}, "notes_on_the_results": {"notes": ["By their coarse meshes of k-points, the list's energies can be several meV off.", "The magnetic order is undecided, since the lowest states are too close to rank with confidence. The values are for one of them.", "This is the lowest state found from 13 collinear starts. The list's distances and energies, per Pa, are from rougher runs with fewer k-points, on the structure relaxed from parallel spins. In the rougher runs, an opposed order at +0.6 meV per Pa has a gap in r²SCAN+rVV10 that is 0.08 eV wider than parallel spins'. The list leaves out further states, from +0.6 up. In the list, the state at +27 is a metal."]}}